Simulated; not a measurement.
{"subject": "A step of wet etching: the Al–Sb bond of Al(OH)₂(H₂O)–SbH₂, attacked in water by Br₂, as an oxidant, with 3 further water molecules", "context": "The cluster is a free molecule that stands for one site of AlSb, with no lattice to hold it. A metal starts with at most four neighbours here, fewer than it has in many solids, and so may react far more easily than its film. Its levels include its uptake of water, which is taken to be fast, so they aren't like for like with a nonmetal's. It can take up only the case's own few waters, which it shares with any second metal, so it may still have too few. The etchant is met in bromine water, and HBr with an oxidant. Clusters and etchants are crossed systematically, so this needn't be a workable etch, and one step's rate isn't a film's etch rate.", "cluster_smiles": "[OH][Al:1]([OH])(<-[OH2])[SbH2:2]", "etchant_smiles": "[Br:3][Br:4]", "numbered_atoms": "1 is the centre, 2 leaves it, and 3 or an atom like it attacks, and parts from 4. Protons on N, O, S and halogens are free to move, so the names are of the starting forms.", "total_charge": 0, "method": {"search": "A learned potential (OrbMol-v2), with a correction for the solvent that we fitted to DFT, searched at random for the complexes, intermediates and saddles, with protons passing directly or by way of the other molecules. It kept only paths on which the named etchant breaks the named bond, though a water may bind the centre too, and which leave the cluster's other bonds whole. So an attack by another of the molecules, on another bond or on a capping group may be faster. Most of that search ran on a quicker network that we taught to copy the potential, which then refined the lowest. A second search tried more of the waters on each metal, and other ways of sharing them and their protons, at the minima and saddles of the likelier paths, and a third did so again at those that then seemed to decide the barrier. DFT converged those that seemed clearly lower, and ωB97M-V chose among them. B3LYP-D4 binds each of a metal's ligands about 10 kJ/mol more weakly than ωB97M-V. That, and its liking for H₃O⁺, were then allowed for in choosing those forms, the paths and the side wells. All structures are closed shells, so no path by way of radicals, or of the solid's own electrons and holes, was searched.", "structures_and_vibrations": "B3LYP-D4 in PySCF, in a C-PCM continuum of water with SMD's radii (but at least 2 Å for metals), then converged the lowest candidates, followed each saddle downhill to both its ends by relaxations in short steps, and gave the vibrations, by differences of its forces. Its basis is def2-SVP on H to F, and def2-TZVP on heavier atoms without the main groups' f functions, with diffuse functions on N, chalcogens and halogens. Every structure, vibration and energy here is from DFT or beyond. ", "energies": "Final energies are single points by PySCF, in the def2-TZVPD basis with density fitting, in SMD's continuum of water at 25 °C, with SMD18's radii for Br and I and at least 2 Å for each metal. Elements past Kr have def2's scalar-relativistic core potentials, and there is no other relativity, no spin–orbit coupling and no counterpoise correction. The second continuum is C-PCM, with 1.2 times the van der Waals radii (1.32 Å for H, and at least 2.4 Å for metals) and no surface tensions. The values in a vacuum are on the same structures. There most ions with two or more negative charges don't bind their last electrons, which only the basis holds in. CCSD(T) is a composite estimate of its basis limit in a vacuum, with ωB97M-V's solvation energy added: Hartree–Fock in quadruple zeta, MP2's correlation extrapolated from triple and quadruple zeta (both by PySCF), and Psi4's DLPNO-CCSD(T) less its local MP2 in triple zeta, with its normal cut-offs, but for a tight one on pairs and looser ones on triples. The bases are jun-cc-pV(n+d)Z for H, B to F and Al to Cl, cc-pwCVnZ for the d block, and aug-cc-pwCVnZ less its highest diffuse shell for the heavier p block, with core potentials from Cu on. The d block's outer cores and the heavier p block's d shells are correlated, and other cores are frozen. On 14 small reactions of ours, the local approximation was 0.014 eV (0.6% of their mean size) from canonical CCSD(T) on average, and at most 0.04 eV (3%), and bound every complex a little too weakly.", "charges_and_bond_orders": "Charges, Wiberg's bond orders (both in intrinsic atomic orbitals) and frontier levels are ωB97M-V's in SMD. Atoms are numbered by their lines in that point's own structure, and angles are in degrees.", "free_energies": "A free energy adds to each method's energy the zero-point and thermal terms of a rigid rotor and harmonic oscillator, with Grimme's free-rotor entropy for soft modes, at 1 mol/L. Each state is the lowest arrangement that was found for it, with no symmetry number or entropy of conformers, so values are for one bond. Changes of conformer and of hydrogen bonds, the moves of protons away from an intermediate's centre or within the reactants' and products' complexes, and a metal's uptake of water are all taken to be fast.", "barriers_and_rates": "The barrier is the largest rise in free energy along the path, from the separate reactants, their complex, or any intermediate that is reached before that rise's top. B3LYP-D4, with estimated thermal terms, judges which minima off the path are so reached. But where such a minimum seemed deep enough to raise the barrier, and its way in lay within about 30 kJ/mol of that top, ωB97M-V at 25 °C settles it for all methods. Every method's barrier is along the path that is lowest by ωB97M-V, which needn't be its own lowest. Rates are Eyring's, with no tunnelling or recrossing. The continuum is that of pure water at 25 °C at every temperature, which is a rough stand-in for a hot or concentrated bath, and its own entropy is counted in the energy. Bringing molecules together costs a gas's entropy here, so a barrier from the separate reactants probably grows too fast with temperature, by roughly 15 kJ/mol in 100 K, and these rates give no reliable activation energy."}, "known_errors": "These calculations missed their check against measurements, in every method. On 31 measured rates of molecules in water, ωB97M-V's barriers are 13 kJ/mol (17%) off on average, which is over a hundredfold in rate. It orders 49 of 53 clearly different pairs of molecules' rates rightly, but its differences are about as far off as the measured ones are large. Against 19 etch rates of Si, Ge and their compounds, each taken as one site's barrier, it's 27 kJ/mol (30%) off, and orders only 16 of 21 clear pairs rightly, so it doesn't predict selectivities. Its 22 activation energies are 30 kJ/mol (51%) too low on average. No molecule tested an oxidation, fluoride's attack on Si, or any bond of Si or Ge but Si–O, and nothing tested HfO₂, ZrO₂, a low-k film or any III–V compound but AlN. For metals, ωB97M-V's barriers are 15 kJ/mol (29%) too low on average for eight exchanges on dissolved Al and Ga. Against nine etch rates of metals' oxides they are 44 (54%) too low, and order only 8 of 14 clear pairs rightly. The products' complex is the lowest oxidised form that was found, which may lie further steps beyond the last saddle. In our own tests, three new searches in place of the one, with an earlier and less thorough way of following them up, moved 102 barriers by 4 kJ/mol (6%) on average, 13 of them by over 10, and by at most 26. Converging and vibrating the structures again in a triple-zeta basis on every atom moved 21 smaller cases' barriers by 1.2 kJ/mol (1.4%) on average, and by at most 4. The forces leave out the grid's response. Adding it, on a finer grid, moved 34 structures' free energies by 0.3 kJ/mol on average (0.4% of a typical barrier), and by at most 3.", "separate_reactants": {"about": "The zero of every level is the cluster alone at 1 mol/L, and the etchant together with its waters at 1 mol/L, each in the continuum. Its metal has taken up no more water there, so the other levels include any that it then binds.", "cluster": {"centre": "Al2", "centre's_charge": 1.28, "centre's_neighbours": [{"atoms": "Al2–Sb5", "group": "SbH₂, which leaves", "length_ang": 2.67, "bond_order": 0.86, "charge": -0.09}, {"atoms": "Al2–O1", "group": "OH", "length_ang": 1.747, "bond_order": 0.64, "charge": -0.99, "hydrogen_bonds_accepted": 0, "angle_from_the_leaving_atom": 115}, {"atoms": "Al2–O3", "group": "OH", "length_ang": 1.747, "bond_order": 0.65, "charge": -0.99, "hydrogen_bonds_accepted": 0, "angle_from_the_leaving_atom": 119}, {"atoms": "Al2–O4", "group": "OH₂", "length_ang": 1.916, "bond_order": 0.35, "charge": -0.7, "hydrogen_bonds_accepted": 0, "angle_from_the_leaving_atom": 108}], "highest_filled_eV": -8.032, "lowest_empty_eV": 0.6}, "etchant_with_its_waters": {"molecules": "Br₂ + 3 H₂O", "highest_filled_eV": -10.141}}, "mechanism": "oxidation in one step", "lowest_path_found": [{"point": "the reactants' complex", "molecules": "AlSbH₆O₃ + Br₂ + 3 H₂O", "free_energy_at_25_C_kJ_per_mol": {"ωB97M-V": 6.2, "PBE0-D3(BJ)": -2.4, "r²SCAN-D4": -2.3, "LC-ωPBE-D3(BJ)": 3.4, "ωB97M-V in C-PCM": -0.4}, "energy_without_thermal_terms_by_ωB97M-V_kJ_per_mol": -67.0, "centre": "Al2", "centre's_charge": 1.25, "centre's_neighbours": [{"atoms": "Al2–Sb5", "group": "SbH₂, which leaves", "length_ang": 2.678, "bond_order": 0.86, "charge": -0.07}, {"atoms": "Al2–O1", "group": "OH", "length_ang": 1.766, "bond_order": 0.59, "charge": -0.94, "hydrogen_bonds_accepted": 1, "angle_from_the_leaving_atom": 113}, {"atoms": "Al2–O3", "group": "OH", "length_ang": 1.749, "bond_order": 0.64, "charge": -0.99, "hydrogen_bonds_accepted": 0, "angle_from_the_leaving_atom": 118}, {"atoms": "Al2–O4", "group": "OH₂", "length_ang": 1.864, "bond_order": 0.42, "charge": -0.75, "hydrogen_bonds_accepted": 0, "angle_from_the_leaving_atom": 107}], "imaginary_modes_counted_as_real_per_cm": ["26i"]}, {"point": "saddle 1", "what": "Between the two ends of its descents, Sb5–Br7 forms, Al2–Sb5 breaks and Br6–Br7 breaks.", "unstable_mode_per_cm": "100i", "that_mode_mostly_changes": ["Al2–Sb5"], "free_energy_at_25_C_kJ_per_mol": {"ωB97M-V": 28.7, "PBE0-D3(BJ)": 29.9, "r²SCAN-D4": 24.1, "LC-ωPBE-D3(BJ)": 36.5, "ωB97M-V in C-PCM": 28.7}, "energy_without_thermal_terms_by_ωB97M-V_kJ_per_mol": -45.3, "centre": "Al2", "centre's_charge": 1.47, "centre's_neighbours": [{"atoms": "Al2–Sb5", "group": "SbH₂, which leaves", "length_ang": 3.502, "bond_order": 0.27, "charge": -0.47}, {"atoms": "Al2–O1", "group": "OH", "length_ang": 1.738, "bond_order": 0.66, "charge": -0.99, "hydrogen_bonds_accepted": 0, "angle_from_the_leaving_atom": 83}, {"atoms": "Al2–O3", "group": "OH", "length_ang": 1.734, "bond_order": 0.66, "charge": -0.98, "hydrogen_bonds_accepted": 0, "angle_from_the_leaving_atom": 89}, {"atoms": "Al2–O4", "group": "OH₂", "length_ang": 1.859, "bond_order": 0.39, "charge": -0.74, "hydrogen_bonds_accepted": 0, "angle_from_the_leaving_atom": 74}, {"atoms": "Al2–O9", "group": "OH₂", "length_ang": 1.877, "bond_order": 0.39, "charge": -0.72, "hydrogen_bonds_accepted": 0, "angle_from_the_leaving_atom": 167}]}, {"point": "the products' complex", "molecules": "AlSbH₁₂O₆Br⁺ + Br⁻", "free_energy_at_25_C_kJ_per_mol": {"ωB97M-V": -346.2, "PBE0-D3(BJ)": -323.8, "r²SCAN-D4": -343.6, "LC-ωPBE-D3(BJ)": -341.2, "ωB97M-V in C-PCM": -347.5}, "energy_without_thermal_terms_by_ωB97M-V_kJ_per_mol": -435.1, "centre": "Al2", "centre's_charge": 1.47, "centre's_neighbours": [{"atoms": "Al2–Sb5", "group": "SbH₂(Br)(O), which leaves", "length_ang": 3.792, "bond_order": 0, "charge": 0.7}, {"atoms": "Al2–O1", "group": "OH₂", "length_ang": 1.978, "bond_order": 0.34, "charge": -0.7, "hydrogen_bonds_accepted": 0}, {"atoms": "Al2–O3", "group": "OH(Sb)", "length_ang": 1.838, "bond_order": 0.47, "charge": -0.89, "hydrogen_bonds_accepted": 0}, {"atoms": "Al2–O4", "group": "OH₂", "length_ang": 1.978, "bond_order": 0.33, "charge": -0.69, "hydrogen_bonds_accepted": 0}, {"atoms": "Al2–O8", "group": "OH₂", "length_ang": 1.979, "bond_order": 0.33, "charge": -0.7, "hydrogen_bonds_accepted": 0}, {"atoms": "Al2–O9", "group": "OH₂", "length_ang": 1.979, "bond_order": 0.33, "charge": -0.69, "hydrogen_bonds_accepted": 0}, {"atoms": "Al2–O10", "group": "OH", "length_ang": 1.789, "bond_order": 0.57, "charge": -1.01, "hydrogen_bonds_accepted": 0}]}], "barrier": {"at_25_C_kJ_per_mol": {"ωB97M-V": 28.7, "PBE0-D3(BJ)": 32.3, "r²SCAN-D4": 26.4, "LC-ωPBE-D3(BJ)": 36.5, "ωB97M-V in C-PCM": 29.2}, "range_over_the_methods_kJ_per_mol": 10.1, "that_range_as_percent_of_ωB97M-V's_barrier": 35, "by_ωB97M-V_it_runs": "from the separate reactants to saddle 1", "its_parts_by_ωB97M-V_kJ_per_mol": {"energy_in_a_vacuum": -29.3, "the_continuum": -16.0, "zero_point_energy": 10.4, "thermal_enthalpy": -5.3, "minus_T_times_entropy": 68.9}, "the_same_rise_by_the_structures'_B3LYP-D4_kJ_per_mol": 37.7}, "rates": [{"celsius": 25, "barrier_by_ωB97M-V_kJ_per_mol": 28.7, "log10_of_the_rate_per_second_with_1_mol_per_L_of_etchant": {"ωB97M-V": 7.8, "PBE0-D3(BJ)": 7.1, "r²SCAN-D4": 8.2, "LC-ωPBE-D3(BJ)": 6.4, "ωB97M-V in C-PCM": 7.7}}, {"celsius": 80, "barrier_by_ωB97M-V_kJ_per_mol": 41.4, "log10_of_the_rate_per_second_with_1_mol_per_L_of_etchant": {"ωB97M-V": 6.7, "PBE0-D3(BJ)": 6.6, "r²SCAN-D4": 7.4, "LC-ωPBE-D3(BJ)": 5.6, "ωB97M-V in C-PCM": 6.7}}], "net_reaction": {"about": "That bond's reaction with the neutral reagent, between separate molecules in the continuum with no explicit water, each at 1 mol/L but for water, which is pure. The path's own products may differ from these, as by taking up water. Against eight measured equilibria, ωB97M-V's net reactions are 28 kJ/mol (109%) too favourable for the four in which HF replaces a borate's OH, and 6 (47%) off on average for the rest.", "smiles": "BrBr + [OH][Al]([OH])(<-[OH2])[SbH2] >> [Br][SbH2] + [OH][Al]([OH])(<-[OH2])[Br]", "free_energy_at_25_C_kJ_per_mol": {"ωB97M-V": -310.8, "PBE0-D3(BJ)": -301.0, "r²SCAN-D4": -311.6, "LC-ωPBE-D3(BJ)": -308.3, "CCSD(T)": -306.7, "ωB97M-V in C-PCM": -295.7}, "energy_without_thermal_terms_by_ωB97M-V_kJ_per_mol": -312.0}, "starts_in_the_search": 6355, "series": ["Al(OH)₂(H₂O) bound to an element of group V, in which what changes is the group that leaves", "M(OH)₂(H₂O)–SbH₂, in which what changes is the element M", "Al(OH)₂(H₂O)–SbH₂ with each etchant"], "structures_ang": {"the separate cluster": ["O 2.089 0.196 0.515", "Al 0.450 0.188 -0.092", "O 0.318 0.908 -1.678", "O -0.351 1.629 0.884", "Sb -0.935 -2.030 0.450", "H 2.297 -0.392 1.254", "H 0.260 0.312 -2.437", "H -1.242 1.931 0.632", "H -0.315 1.627 1.857", "H -0.281 -2.863 -0.909", "H -2.290 -1.507 -0.477"], "the reactants' complex": ["O 1.481 -0.476 -1.200", "Al 0.872 -1.397 0.178", "O 2.285 -1.709 1.161", "O -0.200 -0.278 1.214", "Sb -0.631 -3.493 -0.544", "Br -1.857 1.455 -1.692", "Br -0.986 2.920 -3.337", "O -2.657 -0.199 0.178", "O 2.222 2.048 -0.639", "O 0.659 2.133 1.550", "H 0.938 -0.475 -2.000", "H 2.150 -2.127 2.022", "H -1.160 -0.224 0.957", "H 0.131 0.671 1.399", "H -1.796 -2.511 -1.355", "H -1.561 -3.461 0.906", "H -2.765 -1.082 -0.222", "H -3.508 0.016 0.593", "H 1.959 1.125 -0.910", "H 1.931 2.623 -1.362", "H 1.222 2.235 2.334", "H 1.272 2.207 0.768"], "saddle 1": ["O 0.756 0.241 -1.498", "Al 0.488 1.302 -0.149", "O 1.191 2.875 0.047", "O 0.037 0.487 1.461", "Sb 3.449 -0.133 1.052", "Br 2.091 -4.620 -0.086", "Br 0.271 -3.188 0.432", "O -2.834 -0.236 -1.053", "O -1.281 1.816 -0.508", "O -1.618 -1.457 1.078", "H 1.578 -0.270 -1.440", "H 2.140 2.889 0.236", "H 0.882 0.123 1.821", "H -0.642 -0.270 1.416", "H 3.472 -0.859 -0.519", "H 4.241 1.274 0.435", "H -2.648 -0.636 -1.919", "H -3.796 -0.099 -1.032", "H -1.445 2.593 -1.068", "H -1.932 1.094 -0.771", "H -2.238 -1.784 1.750", "H -2.162 -1.143 0.314"], "the products' complex": ["O -1.608 0.634 -0.377", "Al -0.193 0.217 0.941", "O 0.911 -0.451 -0.368", "O 0.600 1.994 0.584", "Sb 1.198 0.095 -2.585", "Br 1.909 0.211 -5.354", "Br -2.788 -2.148 -1.437", "O -0.975 -1.588 1.150", "O 1.218 -0.242 2.250", "O -1.103 0.881 2.331", "H -2.038 -0.147 -0.824", "H 1.306 -1.316 -0.187", "H 0.089 2.764 0.886", "H 0.966 2.220 -0.288", "H 0.786 -1.542 -2.885", "H 2.842 -0.306 -2.300", "H -1.549 -1.671 1.930", "H -1.501 -1.943 0.382", "H -1.362 1.248 -1.090", "H 1.164 0.182 3.123", "H 2.148 -0.208 1.974", "H -2.020 1.118 2.147"]}, "run_times": ["search by a learned potential (OrbMol-v2) plus a model of solvation, 6 runs (11 to 22 atoms): 68 to 1,154 s each on 16 vCPUs (AMD EPYC, Intel Xeon).", "convergence of saddles, with the descents to their ends, by B3LYP-D4 in C-PCM water, in PySCF, 11 runs (22 atoms): 329 to 4,958 s each on 8 vCPUs (AMD EPYC, Intel Xeon).", "relaxation of the lowest candidates by B3LYP-D4 in C-PCM water, in PySCF, 4 runs (22 atoms): 452 to 542 s each on 8 vCPUs (AMD EPYC, Intel Xeon).", "vibrations by B3LYP-D4 in C-PCM water, in PySCF, 6 runs (22 atoms): 777 to 1,396 s each on 16 vCPUs (AMD EPYC).", "def2-TZVPD single points in PySCF, in four functionals in SMD water, and in ωB97M-V also in C-PCM and a vacuum, 13 runs (2 to 22 atoms): 29 to 1,388 s each on 4 vCPUs (AMD EPYC).", "relaxation of the lowest candidates by B3LYP-D4 in C-PCM water, in PySCF, 5 runs (2 to 11 atoms): 15 to 268 s each on 4 vCPUs (AMD EPYC).", "vibrations by B3LYP-D4 in C-PCM water, in PySCF, 5 runs (2 to 11 atoms): 10 to 253 s each on 4 vCPUs (AMD EPYC).", "search by a learned potential (OrbMol-v2) plus a model of solvation, 3 runs (2 to 9 atoms): 14 to 210 s each on 4 vCPUs (AMD EPYC, Intel Xeon)."]}